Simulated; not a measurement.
{"what": "the O 1s and Hf 4f XPS lines at a defect", "defect": "a vacancy of O", "passivant": "2 H", "place": "1.5 Å into the monoclinic HfO₂ from interface 1, monoclinic HfO₂(001) under amorphous SiO₂", "stack": "monoclinic HfO₂(001) on amorphous SiO₂", "model": "The clean cell has 267 atoms and is 11.5 × 11.6 Å in the plane. It repeats 13 Å of monoclinic HfO₂ and 14 Å of amorphous SiO₂, with no vacuum. The periodic stack has 13 Å of monoclinic HfO₂(001), at its own lattice, and 14 Å of amorphous SiO₂, with two abrupt interfaces and no hydrogen. The glass was melted and quenched between the crystal's faces, with springs to keep the crystal whole, on the learned potential NEP89, and then annealed on the learned potential PET-MAD, while a restraint kept the layers from polarising along the normal. This one was chosen from 8 that r²SCAN relaxed, by their energies, gaps, built-in fields and odd coordinations. r²SCAN aged it by keeping whichever of 377 local disturbances lowered it, and relaxed its atoms and its period. It is one model of many possible local structures.", "method": "XPS binding energies by ΔSCF in VASP 6.6.1, with plane waves to 420 eV and PAW potentials, in the screened hybrid HSE06, the meta-GGA r²SCAN and the GGA PBEsol, each self-consistent. A binding energy is the total energy with one core electron taken from one atom, less the ground state's, with the atoms held. The valence electrons relax about the hole. The hole is spherical and has no spin, and the other core electrons are frozen, so there are no multiplets, spin–orbit splittings, satellites or widths. The structures were relaxed beforehand in our DFT code's HSE06. The runs have the one k-point (¼, ¼, ¼). The electron leaves the cell, and the hole's periodic images are removed by this study's own solution of Komsa and Pasquarello's model, with the layers' calculated optical permittivities. That leaves a lone hole at its nearest interface, with the thick layer on each side going on for ever, and with any layer of under 8.5 Å between them as it is. No layer has free carriers. The defect has the lowest form that a search found near its site, from starts that were built by rule or proposed by learned potentials. It's named as it was built, and its bonds show what it became. Only a few of the added and near atoms have a hole. Most near ones were picked for a bond to an added atom or for the largest change of their potential in our DFT code, so they aren't typical. Each charge has the spin that a search for lower electronic states found in our DFT code, and keeps it with the hole. Of the charges that stayed at the defect, those given are up to three that HSE06 has lowest as the Fermi level crosses the gap of monoclinic HfO₂, with the one at its top, and the neutral one of a bare O vacancy. None under −4 was tried, and those over +4 only for some impurities and added protons. The defect's own images are removed by that model too, with static permittivities, and its cell is lined up with the clean stack at the far atoms. The PAW files are H, Hf_sv_GW, O and Si_GW. VASP's warning from BRMIX comes once, as a charged cell's run starts from neutral atoms' densities, and is harmless there. Where mixing didn't settle, a run went on by direct minimisation, and any error from FEXCP is that first try's.", "known_errors": "Against measurements, this study's HSE06 values (r²SCAN's at metals) were off on average by 0.32 eV (28.4%) in 55 shifts of atoms at interfaces or defects (with the right sign in 50 of the 51 of 0.3 eV or more), 0.33 eV (12.1%) in 16 shifts between layers (with the right sign in 16 of the 16 of 0.3 eV or more) and 0.42 eV (42% of a typical shift of 1 eV) in 38 lines counted from another element's or from a metal's Fermi level. Our marks are 25% with nine right signs in ten for each of the first two groups, and 0.5 eV for the third. By those, the first misses. Without GeO₂'s values, whose miss led us to change Ge's PAW file, the first group was 0.29 eV (26.6%) off, and the first misses. 49 more measured values have no calculated one. A measured peak's assignment to a bonding is itself often inferred, and some were measured on another shell, as Ga's and Ge's 3d. Of the shifts in the first two groups, O's 12 were 0.50 eV (32.1%) off. As a test of the frozen core, HSE06's shifts between gas molecules were set against all-electron ΔSCF in PySCF: O 1s was, on average over 15 shifts, 0.02 eV (1%) off; Hf 4f was, on average over 3 shifts, 0.29 eV (21%) too large. In r²SCAN, a cell of twice the area moved six shifts in three clean stacks by up to 0.04 eV (4% of a shift of 1 eV), and a 4 × 4 mesh of k-points by up to 0.01. A shift between two layers includes this model's interface dipole. Its error can only be judged from the band offsets, which have the functional's own error too. In our DFT code's HSE06 its barrier for holes from monoclinic HfO₂ into amorphous SiO₂, as a mean over its interfaces, is 0.44 eV (43%) under the median of 2 laboratories' measurements. Over this study's defects the size checks average 0.02, 0.03 and 0.07 eV at charges 0, ±1 and ±2 (about 9, 3 and 6% of the initial-state changes), though far-reaching forms have none. At ±3 and ±4, where few have one, the correction for the defect's images averages 0.4 eV (25%). No higher charge has one, so those are the least sure. ", "notes": ["With the defect in charge +4, the passivant has left the vacancy's neighbours, and bonds only to O241 and O245.", "A hole and its periodic images can pull an empty level under the filled ones, and the lowest state then has electrons in that level, which sudden photoemission need not put there. Where that happened or was likely, or the run didn't settle, the value is instead that of the state which direct minimisation reaches from the ground state's orbitals, with no empty bands, of which VASP warns. That is so in r²SCAN and PBEsol for Hf43 in charge +4."], "conventions": "A shift is positive where the binding energy is higher, and counts from a layer's mean line in the clean stack: O 1s and Hf 4f from that of the monoclinic HfO₂. A mean line is that of the layer's regular inner atoms, with their mean initial state and the mean screening of up to three of them. A shift's initial-state part is that of the core's Kohn–Sham level in the ground state, and its final-state part is the rest, which comes from how the hole is screened. Each binding energy is calculated as a difference from the same line in a gas, and put on an absolute scale by the measured O 1s at 539.9 eV in H₂O (as given in Huang, J. Chem. Theory Comput., 20, 7990, 2024). A shift uses no measured value. The valence edge of monoclinic HfO₂ is its bulk's, at the layer's middle in the clean stack, in each functional's own bands, and a crystal's includes spin–orbit coupling. Its distance from this cell's last filled level is our DFT code's, with r²SCAN's for PBEsol. A measurement from the Fermi level is higher by that level's height over the edge. An IAO charge is an atom's charge in our DFT code's intrinsic atomic orbitals, in HSE06, without the hole. Atoms keep their numbers in the clean stack. A depth counts from the plane that divides two layers, which an interface's own atoms can lie on either side of. Interface 1 is monoclinic HfO₂(001) under amorphous SiO₂. Interface 2 is monoclinic HfO₂(001) over amorphous SiO₂. Added atoms follow the last. A change is an atom's binding energy with the defect, less its own in the clean stack. Places in Å count from the defect's centre, with z across the layers.", "mean_lines_of_the_clean_stack": [{"line": "Hf 4f", "layer": "monoclinic HfO₂", "inner_atoms": 30, "of_which_a_hole_counts_in_the_mean": 3, "shift_eV": "the zero", "Hf 4f binding energy from the valence edge of monoclinic HfO₂, less that of gaseous HfF₄ from the vacuum, eV": {"HSE06": -11.63, "r²SCAN": -10.85, "PBEsol": -10.58}, "standard_deviation_of_their_initial_state_shifts_in_PBEsol_eV": 0.09, "slope_of_the_layer's_initial_state_shifts_along_z_in_PBEsol_eV_per_nm": 0.04, "part of the line that is screening by the other layers, in the continuum model, eV": 0.05}, {"line": "O 1s", "layer": "monoclinic HfO₂", "inner_atoms": 50, "of_which_a_hole_counts_in_the_mean": 3, "shift_eV": "the zero", "O 1s binding energy from the valence edge of monoclinic HfO₂, eV": {"HSE06": 527.41, "r²SCAN": 528.12, "PBEsol": 528.53}, "standard_deviation_of_their_initial_state_shifts_in_PBEsol_eV": 0.21, "slope_of_the_layer's_initial_state_shifts_along_z_in_PBEsol_eV_per_nm": 0.04, "part of the line that is screening by the other layers, in the continuum model, eV": 0.05}, {"line": "O 1s", "layer": "amorphous SiO₂", "inner_atoms": 38, "of_which_a_hole_counts_in_the_mean": 3, "shift_eV": {"HSE06": 1.82, "r²SCAN": 1.88, "PBEsol": 1.8}, "O 1s binding energy from the valence edge of monoclinic HfO₂, eV": {"HSE06": 529.23, "r²SCAN": 530.0, "PBEsol": 530.33}, "standard_deviation_of_their_initial_state_shifts_in_PBEsol_eV": 0.17, "slope_of_the_layer's_initial_state_shifts_along_z_in_PBEsol_eV_per_nm": 0.07, "part of the line that is screening by the other layers, in the continuum model, eV": -0.1}], "the_same_atoms_in_the_clean_stack": [{"atom": "O241", "place": "0.6 Å into the monoclinic HfO₂ from interface 1", "bonds_angstrom": {"Hf42": 1.923, "Hf47": 1.942}, "bond_angles_degrees": [154], "iao_charge": -0.69, "O 1s shift, eV": {"HSE06": -0.71, "r²SCAN": -0.64, "PBEsol": -0.62}, "parts_of_PBEsol's_shift_eV": {"initial_state": -0.71, "final_state": 0.09}}, {"atom": "Hf43", "place": "1.4 Å into the monoclinic HfO₂ from interface 1", "bonds_angstrom": {"O129": 2.018, "O93": 2.079, "O111": 2.145, "O108": 2.215, "O133": 2.241, "O253": 2.259, "O141": 2.355}, "iao_charge": 1.63, "Hf 4f shift, eV": {"HSE06": 0.77, "r²SCAN": 0.73, "PBEsol": 0.69}, "parts_of_PBEsol's_shift_eV": {"initial_state": 0.63, "final_state": 0.06}}, {"atom": "O245", "place": "1.3 Å into the amorphous SiO₂ from interface 1", "bonds_angstrom": {"Si155": 1.594, "Hf47": 2.01}, "bond_angles_degrees": [146], "iao_charge": -0.86, "O 1s shift, eV": {"HSE06": -0.07, "r²SCAN": -0.02, "PBEsol": -0.01}, "parts_of_PBEsol's_shift_eV": {"initial_state": -0.83, "final_state": 0.82}}], "with_the_defect": [{"charge": "+4", "net_spin_moment_mu_B": 0, "Fermi levels at which our DFT code's HSE06 has it lowest of the charges that stayed at the defect, in eV over the valence edge of monoclinic HfO₂ where that layer comes nearest, in a gap of 5.68 eV": [0.0, 2.25], "place": "0.1 Å into the amorphous SiO₂ from interface 1", "new_bonds_angstrom": {"Hf47–O197": 2.38, "Hf47–O249": 2.02, "O241–H268": 0.96, "O245–H269": 0.98}, "broken_bonds_angstrom": {"Hf36–O117": 3.06, "Hf45–O138": 3.35, "Hf47–O105": 3.98, "Hf47–O265": 3.22}, "atoms_with_a_hole": [{"atom": "O241", "which": "bonded to the added H", "place": "0.2 Å into the monoclinic HfO₂ from interface 1", "bonds_angstrom": {"H268": 0.964, "Hf47": 2.117, "Hf42": 2.163}, "bond_angles_degrees": [107, 116, 131], "iao_charge": -0.78, "O 1s shift, eV": {"HSE06": 3.38, "r²SCAN": 3.34, "PBEsol": 3.05}, "parts_of_PBEsol's_shift_eV": {"initial_state": 2.03, "final_state": 1.02}, "change_eV": {"HSE06": 4.08, "r²SCAN": 3.98, "PBEsol": 3.68}, "parts_of_PBEsol's_change_eV": {"initial_state": 2.74, "final_state": 0.94}}, {"atom": "Hf43", "which": "3.4 Å from the defect's centre", "place": "1.4 Å into the monoclinic HfO₂ from interface 1", "bonds_angstrom": {"O111": 1.949, "O93": 2.018, "O108": 2.114, "O133": 2.137, "O253": 2.268, "O141": 2.32}, "iao_charge": 1.61, "Hf 4f shift, eV": {"HSE06": 1.94, "r²SCAN": 1.88, "PBEsol": 1.77}, "parts_of_PBEsol's_shift_eV": {"initial_state": 1.72, "final_state": 0.05}, "change_eV": {"HSE06": 1.17, "r²SCAN": 1.16, "PBEsol": 1.08}, "parts_of_PBEsol's_change_eV": {"initial_state": 1.09, "final_state": -0.01}}, {"atom": "O245", "which": "bonded to the added H", "place": "1.5 Å into the amorphous SiO₂ from interface 1", "bonds_angstrom": {"H269": 0.977, "Si155": 1.682, "Hf47": 2.33}, "bond_angles_degrees": [100, 106, 121], "iao_charge": -0.81, "O 1s shift, eV": {"HSE06": 4.17, "r²SCAN": 4.13, "PBEsol": 3.85}, "parts_of_PBEsol's_shift_eV": {"initial_state": 2.36, "final_state": 1.49}, "change_eV": {"HSE06": 4.23, "r²SCAN": 4.15, "PBEsol": 3.86}, "parts_of_PBEsol's_change_eV": {"initial_state": 3.19, "final_state": 0.67}}], "near_atoms_angstrom": {"O245": [0.71, -0.2, 1.37], "H269": [0.91, -1.13, 1.16], "O241": [0.27, 2.03, -0.3], "H268": [-0.36, 2.02, 0.43], "Hf47": [2.13, 1.09, 0.05], "O265": [2.18, -2.13, 0.12], "Si155": [1.06, 0.43, 2.89], "Hf43": [-2.88, -1.03, -1.53], "O197": [1.88, 1.78, 2.31], "O138": [3.34, -0.1, 1.04], "O105": [1.48, -1.58, -2.82], "O253": [-2.34, -3.03, -0.62], "O108": [-2.79, 0.73, -2.7], "Si166": [3.37, -1.73, 1.15], "Hf42": [-0.27, 3.68, -1.59], "O244": [-1.83, 3.58, -0.02], "O93": [-2.13, -1.98, -3.14], "Hf37": [-0.2, -1.84, -3.95], "O89": [-0.63, 0.05, -4.46], "O116": [-0.03, -3.64, -2.68], "O260": [3.06, -2.27, 2.65]}, "PBEsol's initial-state changes of the near atoms' lines, with no hole, eV": {"O245 1s": 3.19, "O241 1s": 2.74, "Hf47 4f": 1.25, "O265 1s": 0.72, "Si155 2p": 2.1, "Hf43 4f": 1.09, "O197 1s": 2.34, "O138 1s": 0.56, "O105 1s": 0.9, "O253 1s": 0.99, "O108 1s": 1.0, "Si166 2p": 0.51, "Hf42 4f": 1.41, "O244 1s": 1.29, "O93 1s": 1.03, "Hf37 4f": 0.64, "O89 1s": 0.79, "O116 1s": 0.77, "O260 1s": 0.91}}, {"charge": "+2", "net_spin_moment_mu_B": 0, "Fermi levels at which our DFT code's HSE06 has it lowest of the charges that stayed at the defect, in eV over the valence edge of monoclinic HfO₂ where that layer comes nearest, in a gap of 5.68 eV": [2.26, 3.76], "place": "0.9 Å into the monoclinic HfO₂ from interface 1", "new_bonds_angstrom": {"Hf43–H269": 2.07, "Hf47–H269": 2.26, "O241–H268": 0.97}, "atoms_with_a_hole": [{"atom": "O241", "which": "bonded to the added H", "place": "0.6 Å into the monoclinic HfO₂ from interface 1", "bonds_angstrom": {"H268": 0.966, "Hf42": 2.123, "Hf47": 2.15}, "bond_angles_degrees": [102, 110, 146], "iao_charge": -0.75, "O 1s shift, eV": {"HSE06": 2.43, "r²SCAN": 2.41, "PBEsol": 2.21}, "parts_of_PBEsol's_shift_eV": {"initial_state": 1.34, "final_state": 0.87}, "change_eV": {"HSE06": 3.13, "r²SCAN": 3.05, "PBEsol": 2.84}, "parts_of_PBEsol's_change_eV": {"initial_state": 2.05, "final_state": 0.79}}, {"atom": "Hf43", "which": "bonded to the added H", "place": "1.4 Å into the monoclinic HfO₂ from interface 1", "bonds_angstrom": {"O111": 2.042, "H269": 2.072, "O93": 2.075, "O133": 2.168, "O108": 2.179, "O253": 2.262, "O141": 2.301}, "iao_charge": 1.59, "Hf 4f shift, eV": {"HSE06": 1.5, "r²SCAN": 1.44, "PBEsol": 1.35}, "parts_of_PBEsol's_shift_eV": {"initial_state": 1.37, "final_state": -0.02}, "change_eV": {"HSE06": 0.74, "r²SCAN": 0.71, "PBEsol": 0.66}, "parts_of_PBEsol's_change_eV": {"initial_state": 0.74, "final_state": -0.08}}, {"atom": "O245", "which": "2.5 Å from the defect's centre", "place": "1.3 Å into the amorphous SiO₂ from interface 1", "bonds_angstrom": {"Si155": 1.616, "Hf47": 2.023}, "bond_angles_degrees": [149], "iao_charge": -0.87, "O 1s shift, eV": {"HSE06": 0.69, "r²SCAN": 0.7, "PBEsol": 0.66}, "parts_of_PBEsol's_shift_eV": {"initial_state": -0.06, "final_state": 0.72}, "change_eV": {"HSE06": 0.75, "r²SCAN": 0.72, "PBEsol": 0.67}, "parts_of_PBEsol's_change_eV": {"initial_state": 0.77, "final_state": -0.1}}], "near_atoms_angstrom": {"H269": [-0.16, -0.82, -0.5], "O241": [0.61, 1.71, 0.24], "Hf47": [1.84, -0.05, 0.2], "H268": [0.24, 1.67, 1.14], "O245": [1.28, 0.05, 2.14], "Hf43": [-2.22, -1.04, -0.51], "O105": [2.01, -1.5, -1.64], "O141": [-2.8, 0.72, 0.85], "O108": [-2.37, 0.75, -1.74], "O265": [2.55, -1.99, 0.92], "Hf37": [0.28, -1.82, -2.83], "O89": [-0.14, 0.05, -3.45], "O93": [-1.68, -2.05, -2.24], "O253": [-1.81, -3.09, 0.35], "Hf42": [0.23, 3.6, -0.64], "O244": [-1.27, 3.52, 0.92], "Si155": [1.46, 0.71, 3.6], "O145": [0.82, -3.86, 0.86], "O116": [0.52, -3.68, -1.66], "O199": [0.0, 0.9, 4.23], "O197": [2.19, 2.16, 3.37]}, "PBEsol's initial-state changes of the near atoms' lines, with no hole, eV": {"O241 1s": 2.05, "Hf47 4f": 1.11, "O245 1s": 0.77, "Hf43 4f": 0.74, "O105 1s": 0.9, "O141 1s": 0.66, "O108 1s": 0.54, "O265 1s": 0.94, "Hf37 4f": 0.51, "O89 1s": 0.48, "O93 1s": 0.58, "O253 1s": 0.57, "Hf42 4f": 0.94, "O244 1s": 0.71, "Si155 2p": 0.6, "O145 1s": 0.59, "O116 1s": 0.55, "O199 1s": 0.49, "O197 1s": 0.48}}, {"charge": "0", "net_spin_moment_mu_B": 0, "Fermi levels at which our DFT code's HSE06 has it lowest of the charges that stayed at the defect, in eV over the valence edge of monoclinic HfO₂ where that layer comes nearest, in a gap of 5.68 eV": [3.77, 5.14], "place": "1.2 Å into the monoclinic HfO₂ from interface 1", "new_bonds_angstrom": {"Hf37–H269": 2.04, "Hf43–H268": 2.02, "Hf43–H269": 2.02, "Hf47–H268": 2.16, "Hf47–H269": 2.34}, "atoms_with_a_hole": [{"atom": "O241", "which": "2.7 Å from the defect's centre", "place": "0.7 Å into the monoclinic HfO₂ from interface 1", "bonds_angstrom": {"Hf47": 1.923, "Hf42": 1.952}, "bond_angles_degrees": [159], "iao_charge": -0.68, "O 1s shift, eV": {"HSE06": -0.51, "r²SCAN": -0.45, "PBEsol": -0.45}, "parts_of_PBEsol's_shift_eV": {"initial_state": -0.47, "final_state": 0.02}, "change_eV": {"HSE06": 0.19, "r²SCAN": 0.19, "PBEsol": 0.18}, "parts_of_PBEsol's_change_eV": {"initial_state": 0.24, "final_state": -0.06}}, {"atom": "Hf43", "which": "bonded to the added H", "place": "1.4 Å into the monoclinic HfO₂ from interface 1", "bonds_angstrom": {"H269": 2.019, "H268": 2.023, "O93": 2.099, "O108": 2.191, "O111": 2.203, "O253": 2.243, "O133": 2.299, "O141": 2.396}, "iao_charge": 1.49, "Hf 4f shift, eV": {"HSE06": 0.57, "r²SCAN": 0.54, "PBEsol": 0.51}, "parts_of_PBEsol's_shift_eV": {"initial_state": 0.66, "final_state": -0.15}, "change_eV": {"HSE06": -0.2, "r²SCAN": -0.19, "PBEsol": -0.18}, "parts_of_PBEsol's_change_eV": {"initial_state": 0.03, "final_state": -0.21}}, {"atom": "O245", "which": "3.2 Å from the defect's centre", "place": "1.5 Å into the amorphous SiO₂ from interface 1", "bonds_angstrom": {"Si155": 1.589, "Hf47": 1.962}, "bond_angles_degrees": [154], "iao_charge": -0.82, "O 1s shift, eV": {"HSE06": 0.04, "r²SCAN": 0.08, "PBEsol": 0.08}, "parts_of_PBEsol's_shift_eV": {"initial_state": -0.66, "final_state": 0.74}, "change_eV": {"HSE06": 0.11, "r²SCAN": 0.1, "PBEsol": 0.1}, "parts_of_PBEsol's_change_eV": {"initial_state": 0.16, "final_state": -0.06}}], "near_atoms_angstrom": {"H269": [0.12, -0.01, -0.8], "H268": [-0.27, 0.08, 1.11], "Hf43": [-1.79, -0.24, -0.19], "Hf47": [1.73, 0.8, 0.7], "O241": [0.85, 2.49, 0.48], "Hf37": [0.51, -1.02, -2.52], "O93": [-1.47, -1.29, -1.97], "O105": [2.3, -0.81, -1.43], "O253": [-1.57, -2.32, 0.61], "O108": [-2.11, 1.54, -1.43], "O245": [1.62, 0.83, 2.66], "O265": [2.7, -1.26, 1.27], "O141": [-2.63, 1.55, 1.17], "O116": [0.74, -2.9, -1.34], "O89": [0.08, 0.83, -3.21], "O145": [1.02, -3.13, 1.17], "Hf41": [2.62, -2.56, -0.27], "O133": [-3.31, -0.8, 1.45], "O117": [3.11, 1.73, -1.15], "Hf33": [-0.91, 2.6, -2.91], "O92": [0.8, 3.34, -2.13]}, "PBEsol's initial-state changes of the near atoms' lines, with no hole, eV": {"Hf43 4f": 0.03, "Hf47 4f": 0.27, "O241 1s": 0.24, "Hf37 4f": -0.21, "O93 1s": 0.01, "O105 1s": 0.11, "O253 1s": 0.02, "O108 1s": 0.03, "O245 1s": 0.16, "O265 1s": 0.09, "O141 1s": -0.18, "O116 1s": 0.0, "O89 1s": 0.0, "O145 1s": 0.01, "Hf41 4f": 0.06, "O133 1s": -0.11, "O117 1s": -0.11, "Hf33 4f": 0.0, "O92 1s": 0.02}}, {"charge": "−2", "net_spin_moment_mu_B": 0, "Fermi levels at which our DFT code's HSE06 has it lowest of the charges that stayed at the defect, in eV over the valence edge of monoclinic HfO₂ where that layer comes nearest, in a gap of 5.68 eV": [5.51, 5.68], "place": "1.2 Å into the monoclinic HfO₂ from interface 1", "new_bonds_angstrom": {"Hf37–H269": 2.27, "Hf43–H268": 1.92, "Hf43–H269": 2.0, "Hf47–H268": 1.93, "Hf47–H269": 2.07}, "broken_bonds_angstrom": {"Hf47–O117": 2.92}, "atoms_with_a_hole": [{"atom": "O241", "which": "2.6 Å from the defect's centre", "place": "0.6 Å into the monoclinic HfO₂ from interface 1", "bonds_angstrom": {"Hf42": 1.906, "Hf47": 1.994}, "bond_angles_degrees": [158], "iao_charge": -0.7, "O 1s shift, eV": {"HSE06": -1.71, "r²SCAN": -1.59, "PBEsol": -1.49}, "parts_of_PBEsol's_shift_eV": {"initial_state": -1.37, "final_state": -0.12}, "change_eV": {"HSE06": -1.0, "r²SCAN": -0.95, "PBEsol": -0.87}, "parts_of_PBEsol's_change_eV": {"initial_state": -0.67, "final_state": -0.2}}, {"atom": "Hf43", "which": "bonded to the added H", "place": "1.3 Å into the monoclinic HfO₂ from interface 1", "bonds_angstrom": {"H268": 1.922, "H269": 1.997, "O93": 2.086, "O253": 2.266, "O133": 2.336, "O108": 2.357, "O111": 2.381, "O141": 2.567}, "iao_charge": 1.13, "Hf 4f shift, eV": {"HSE06": -1.94, "r²SCAN": -1.77, "PBEsol": -1.5}, "parts_of_PBEsol's_shift_eV": {"initial_state": -0.75, "final_state": -0.75}, "change_eV": {"HSE06": -2.71, "r²SCAN": -2.5, "PBEsol": -2.19}, "parts_of_PBEsol's_change_eV": {"initial_state": -1.38, "final_state": -0.81}}, {"atom": "O245", "which": "3.1 Å from the defect's centre", "place": "1.5 Å into the amorphous SiO₂ from interface 1", "bonds_angstrom": {"Si155": 1.574, "Hf47": 2.002}, "bond_angles_degrees": [152], "iao_charge": -0.84, "O 1s shift, eV": {"HSE06": -0.79, "r²SCAN": -0.71, "PBEsol": -0.63}, "parts_of_PBEsol's_shift_eV": {"initial_state": -1.4, "final_state": 0.77}, "change_eV": {"HSE06": -0.72, "r²SCAN": -0.69, "PBEsol": -0.61}, "parts_of_PBEsol's_change_eV": {"initial_state": -0.58, "final_state": -0.03}}], "near_atoms_angstrom": {"H269": [0.08, 0.41, -0.84], "H268": [-0.28, -0.13, 1.18], "Hf43": [-1.58, -0.48, -0.18], "Hf47": [1.51, 0.38, 0.66], "O241": [1.08, 2.33, 0.55], "Hf37": [0.57, -1.18, -2.38], "O93": [-1.4, -1.48, -2.0], "O108": [-2.14, 1.4, -1.5], "O105": [2.45, -0.95, -1.47], "O253": [-1.51, -2.59, 0.63], "O245": [1.56, 0.45, 2.66], "O141": [-2.58, 1.43, 1.2], "O89": [0.12, 0.63, -3.28], "O265": [2.79, -1.47, 1.28], "O116": [0.83, -3.18, -1.4], "O133": [-3.22, -0.99, 1.4], "O145": [1.07, -3.35, 1.17], "Hf41": [2.63, -2.69, -0.29], "Hf33": [-0.86, 2.39, -2.91], "O117": [3.25, 1.62, -1.33], "O92": [0.87, 3.1, -2.14]}, "PBEsol's initial-state changes of the near atoms' lines, with no hole, eV": {"Hf43 4f": -1.38, "Hf47 4f": -0.81, "O241 1s": -0.67, "Hf37 4f": -0.9, "O93 1s": -0.4, "O108 1s": -0.62, "O105 1s": -0.35, "O253 1s": -0.66, "O245 1s": -0.58, "O141 1s": -0.92, "O89 1s": -0.55, "O265 1s": -0.48, "O116 1s": -0.52, "O133 1s": -0.82, "O145 1s": -0.5, "Hf41 4f": -0.62, "Hf33 4f": -0.43, "O117 1s": -0.78, "O92 1s": -0.45}}], "agreement_of_the_functionals_on_the_changes": {"margin": 0.1, "all methods": {"on_each_atom's_sign": {"agree": 11, "disagree": 0, "too_close_to_tell": 1}, "on_each_pair's_order": {"agree": 64, "disagree": 0, "too_close_to_tell": 2}}, "r²SCAN against HSE06": {"on_each_atom's_sign": {"agree": 11, "disagree": 0, "too_close_to_tell": 1}, "on_each_pair's_order": {"agree": 64, "disagree": 0, "too_close_to_tell": 2}, "mean_difference": -0.00333, "mean_absolute_difference_as_percent_of_the_mean_size": 3.4, "mean_absolute_difference_in_changes_between_atoms_as_percent_of_their_mean_size": 3.6}, "PBEsol against HSE06": {"on_each_atom's_sign": {"agree": 11, "disagree": 0, "too_close_to_tell": 1}, "on_each_pair's_order": {"agree": 64, "disagree": 0, "too_close_to_tell": 2}, "mean_difference": -0.0458, "mean_absolute_difference_as_percent_of_the_mean_size": 11.1, "mean_absolute_difference_in_changes_between_atoms_as_percent_of_their_mean_size": 11.5}}, "median minutes for one hole on 32 CPUs, with each functional starting from the last one's orbitals": {"PBEsol": 7.6, "r²SCAN": 8.1, "HSE06": 41.3}, "run_times": ["single points of the ground state in VASP, in PBEsol, then r²SCAN, then HSE06, 5 runs (267 to 268 atoms): 3,684 to 6,293 s each on 32 vCPUs (AMD EPYC).", "single points with a core hole in VASP, in PBEsol, then r²SCAN, then HSE06, 24 runs (267 to 268 atoms): 2,631 to 7,744 s each on 32 vCPUs (AMD EPYC, Intel Xeon).", "single points with a core hole in VASP, in PBEsol, then r²SCAN, 3 runs (268 atoms): 1,944 to 3,644 s each on 32 vCPUs (AMD EPYC).", "single points with a core hole and no empty bands in VASP, from PBEsol's ground state, in PBEsol, then r²SCAN (268 atoms): 1,173 s on 32 vCPUs (AMD EPYC)."]}